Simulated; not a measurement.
{"material": "amorphous Si₀.₅Zr₀.₅O₁.₄₅N₀.₃₆ on GaN", "family": "amorphous insulators on GaN and silicon carbide", "design": {"channel": "GaN", "host": "Zr", "guest": "Si", "share": 0.5, "nitrogen": 0.2}, "what": "one periodic stack of amorphous Si₀.₅Zr₀.₅O₁.₄₅N₀.₃₆ and GaN(0001), with two interfaces", "formula": "Ga120Zr20H18N136O65Si20", "method": "Quenched from the melt with the learned potential PET-MAD, and partly relaxed in r²SCAN with the channel's inner planes held. The barriers use this stack's line-up, HSE06 edges for the channel, and dielectric-dependent PBE0 edges for the vibrating glass. The channel is two mirrored halves, whose backs are capped with hydrogen and face each other across a gap.", "check_against_measurements": {"summary": "Barriers for holes were compared with 18 photoemission values from three groups, mostly of simple oxides on GaN. A change of insulator within one group's values was 0.63 eV off, against 1.03 eV for predicting no change, but among the metal oxides alone it was hardly better than predicting no change. Barriers for electrons failed the same check (1.6 eV off, no better than no change), and oxynitrides, the interface's own dipole and the other properties are unchecked.", "properties": {"barrier for holes": {"bar": "missed, with an error in a change of 0.63 eV, where 0.5 was allowed and predicting no change gives 1.03", "least_change_taken_as_resolved": "0.65 eV"}}, "failed": {"barrier for electrons": "an error in a change of 1.63 eV, against a bar of 0.50 and 1.60 for predicting no change"}}, "known_limit": "Against 12 measured cases on GaN and SiC, ten of this method's conduction edges were within about 0.8 eV, as often high as low. MgO's was about 3 eV too low, and that of an oxide of Al and Ti 1.5 eV too high. So a change in the barrier for electrons between insulators was no better than predicting none.", "caveats": ["By our own rule, a cell is partly crystallised if its cations' strongest Bragg peak is over half a perfect crystal's. Glassy ones have 0.15 to 0.4 of it, and some lie between.", "The hybrid's gaps of these glasses can miss those of real films by about 2 eV either way. Silica's is 9.9 eV against a measured 8.9 (Afanas'ev and Stesmans, 2000), and MgO's barriers on GaN are 2.3 eV for holes and 0.1 for electrons, against a measured 1.2 and 2.8 (Supardan and colleagues, 2019)."], "against_photoemission": "This very pair wasn't compared. In the check's SiO₂ on GaN, the barrier for holes is within 0.1 eV of the median of 2 series of measurements (whose values span 1.2 eV). In the check's ZrO₂ on GaN, the insulator's conduction edge over the channel's valence edge is 0.32 eV below one group's measured value, and the barrier for holes is 0.75 eV above one group's measured value. Nitrogen moves the valence edge, and this design may miss by another amount.", "quench_ps": 13.8, "partly_crystallised": false, "strongest_bragg_peak_of_the_cations": 0.197, "barriers_ev": {"electrons": 1.371, "holes": 1.228}, "r2scan_gap_at_one_k_point_ev": 2.428, "largest_force_left_ev_angstrom": 0.116, "structure_from_learned_potential": {"lattice_angstrom": [[9.567, 5.524, 0.0], [-9.567, 5.524, 0.0], [0.0, 0.0, 46.483]], "sites_fractional": [["Ga", 0.9995, 0.4956, 0.6061], ["Ga", 0.1686, 0.8357, 0.5993], ["Ga", 0.0031, 0.9986, 0.6049], ["Ga", 0.1713, 0.338, 0.6049], ["Ga", 0.3345, 0.6695, 0.5977], ["Ga", 0.3352, 0.169, 0.603], ["Ga", 0.5025, 0.5091, 0.6021], ["Ga", 0.6695, 0.8325, 0.6056], ["Ga", 0.501, 0.9992, 0.6027], ["Ga", 0.6658, 0.337, 0.6032], ["Ga", 0.8413, 0.668, 0.605], ["Ga", 0.8416, 0.1672, 0.6068], ["N", 0.1624, 0.6645, 0.5892], ["N", 0.336, 0.003, 0.5885], ["N", 0.1675, 0.1692, 0.5912], ["N", 0.3318, 0.5006, 0.5876], ["N", 0.5056, 0.8346, 0.5889], ["N", 0.499, 0.3388, 0.5891], ["N", 0.6764, 0.6705, 0.5904], ["N", 0.8366, 0.0008, 0.5905], ["N", 0.6708, 0.1681, 0.592], ["N", 0.8367, 0.4997, 0.5906], ["N", 0.0027, 0.8349, 0.5885], ["N", 0.0038, 0.3339, 0.5904], ["Ga", 0.1643, 0.665, 0.547], ["Ga", 0.3341, 0.0011, 0.547], ["Ga", 0.1661, 0.167, 0.5485], ["Ga", 0.3325, 0.4983, 0.5466], ["Ga", 0.5025, 0.8344, 0.5471], ["Ga", 0.4999, 0.3342, 0.5475], ["Ga", 0.6688, 0.668, 0.5483], ["Ga", 0.834, 0.0006, 0.5488], ["Ga", 0.6686, 0.1673, 0.5488], ["Ga", 0.8344, 0.5005, 0.5484], ["Ga", 0.9991, 0.8337, 0.5472], ["Ga", 0.0005, 0.3332, 0.5486], ["N", 0.0, 0.5, 0.534], ["N", 0.1667, 0.8333, 0.534], ["N", 0.0, 0.0, 0.534], ["N", 0.1667, 0.3333, 0.534], ["N", 0.3333, 0.6667, 0.534], ["N", 0.3333, 0.1667, 0.534], ["N", 0.5, 0.5, 0.534], ["N", 0.6667, 0.8333, 0.534], ["N", 0.5, 0.0, 0.534], ["N", 0.6667, 0.3333, 0.534], ["N", 0.8333, 0.6667, 0.534], ["N", 0.8333, 0.1667, 0.534], ["Ga", 0.0, 0.5, 0.4919], ["Ga", 0.1667, 0.8333, 0.4919], ["Ga", 0.0, 0.0, 0.4919], ["Ga", 0.1667, 0.3333, 0.4919], ["Ga", 0.3333, 0.6667, 0.4919], ["Ga", 0.3333, 0.1667, 0.4919], ["Ga", 0.5, 0.5, 0.4919], ["Ga", 0.6667, 0.8333, 0.4919], ["Ga", 0.5, 0.0, 0.4919], ["Ga", 0.6667, 0.3333, 0.4919], ["Ga", 0.8333, 0.6667, 0.4919], ["Ga", 0.8333, 0.1667, 0.4919], ["N", 0.1667, 0.6667, 0.4781], ["N", 0.3333, 1.0, 0.4781], ["N", 0.1667, 0.1667, 0.4781], ["N", 0.3333, 0.5, 0.4781], ["N", 0.5, 0.8333, 0.4781], ["N", 0.5, 0.3333, 0.4781], ["N", 0.6667, 0.6667, 0.4781], ["N", 0.8333, 1.0, 0.4781], ["N", 0.6667, 0.1667, 0.4781], ["N", 0.8333, 0.5, 0.4781], ["N", 0.0, 0.8333, 0.4781], ["N", 1.0, 0.3333, 0.4781], ["Ga", 0.1667, 0.6667, 0.436], ["Ga", 0.3333, 1.0, 0.436], ["Ga", 0.1667, 0.1667, 0.436], ["Ga", 0.3333, 0.5, 0.436], ["Ga", 0.5, 0.8333, 0.436], ["Ga", 0.5, 0.3333, 0.436], ["Ga", 0.6667, 0.6667, 0.436], ["Ga", 0.8333, 1.0, 0.436], ["Ga", 0.6667, 0.1667, 0.436], ["Ga", 0.8333, 0.5, 0.436], ["Ga", 0.0, 0.8333, 0.436], ["Ga", 1.0, 0.3333, 0.436], ["N", 0.0, 0.5, 0.4222], ["N", 0.1667, 0.8333, 0.4222], ["N", 0.0, 0.0, 0.4222], ["N", 0.1667, 0.3333, 0.4222], ["N", 0.3333, 0.6667, 0.4222], ["N", 0.3333, 0.1667, 0.4222], ["N", 0.5, 0.5, 0.4222], ["N", 0.6667, 0.8333, 0.4222], ["N", 0.5, 0.0, 0.4222], ["N", 0.6667, 0.3333, 0.4222], ["N", 0.8333, 0.6667, 0.4222], ["N", 0.8333, 0.1667, 0.4222], ["Ga", 0.0, 0.5, 0.3801], ["Ga", 0.1667, 0.8333, 0.3801], ["Ga", 0.0, 0.0, 0.3801], ["Ga", 0.1667, 0.3333, 0.3801], ["Ga", 0.3333, 0.6667, 0.3801], ["Ga", 0.3333, 0.1667, 0.3801], ["Ga", 0.5, 0.5, 0.3801], ["Ga", 0.6667, 0.8333, 0.3801], ["Ga", 0.5, 0.0, 0.3801], ["Ga", 0.6667, 0.3333, 0.3801], ["Ga", 0.8333, 0.6667, 0.3801], ["Ga", 0.8333, 0.1667, 0.3801], ["N", 0.1667, 0.6667, 0.3663], ["N", 0.3333, 1.0, 0.3663], ["N", 0.1667, 0.1667, 0.3663], ["N", 0.3333, 0.5, 0.3663], ["N", 0.5, 0.8333, 0.3663], ["N", 0.5, 0.3333, 0.3663], ["N", 0.6667, 0.6667, 0.3663], ["N", 0.8333, 1.0, 0.3663], ["N", 0.6667, 0.1667, 0.3663], ["N", 0.8333, 0.5, 0.3663], ["N", 0.0, 0.8333, 0.3663], ["N", 1.0, 0.3333, 0.3663], ["H", 0.3333, 1.0, 0.3444], ["H", 0.1667, 0.1667, 0.3444], ["H", 0.3333, 0.5, 0.3444], ["H", 0.5, 0.8333, 0.3444], ["H", 0.6667, 0.6667, 0.3444], ["H", 0.6667, 0.1667, 0.3444], ["H", 0.8333, 0.5, 0.3444], ["H", 0.0, 0.8333, 0.3444], ["H", 1.0, 0.3333, 0.3444], ["Ga", 0.0023, 0.4984, 0.9995], ["Ga", 0.1725, 0.836, 0.0015], ["Ga", 0.0052, 0.0037, 0.0026], ["Ga", 0.172, 0.3336, 0.9997], ["Ga", 0.3426, 0.6651, 0.9975], ["Ga", 0.3365, 0.1683, 0.0007], ["Ga", 0.5083, 0.4967, 0.0014], ["Ga", 0.6714, 0.8324, 0.0002], ["Ga", 0.5048, 0.0016, 0.001], ["Ga", 0.6675, 0.3294, 0.9997], ["Ga", 0.8418, 0.6708, 0.9975], ["Ga", 0.8344, 0.1663, 0.0006], ["N", 0.1733, 0.6666, 0.012], ["N", 0.3381, 0.0008, 0.014], ["N", 0.1713, 0.1702, 0.0147], ["N", 0.3401, 0.5009, 0.0134], ["N", 0.5029, 0.8331, 0.0133], ["N", 0.5041, 0.3301, 0.0159], ["N", 0.6754, 0.6678, 0.0135], ["N", 0.8357, 0.0002, 0.0138], ["N", 0.6688, 0.1651, 0.0152], ["N", 0.836, 0.5002, 0.0122], ["N", 0.0057, 0.8344, 0.0148], ["N", 0.0031, 0.3333, 0.0134], ["Ga", 0.168, 0.6664, 0.0551], ["Ga", 0.3343, 0.0007, 0.056], ["Ga", 0.1679, 0.1679, 0.0562], ["Ga", 0.3344, 0.5003, 0.0554], ["Ga", 0.5001, 0.833, 0.0555], ["Ga", 0.5007, 0.3328, 0.0565], ["Ga", 0.6684, 0.6667, 0.0554], ["Ga", 0.8332, 0.0, 0.0559], ["Ga", 0.6668, 0.1669, 0.0563], ["Ga", 0.8332, 0.5002, 0.0549], ["Ga", 0.0001, 0.8326, 0.0562], ["Ga", 0.0004, 0.3333, 0.0555], ["N", 0.0, 0.5, 0.0696], ["N", 0.1667, 0.8333, 0.0696], ["N", 0.0, 0.0, 0.0696], ["N", 0.1667, 0.3333, 0.0696], ["N", 0.3333, 0.6667, 0.0696], ["N", 0.3333, 0.1667, 0.0696], ["N", 0.5, 0.5, 0.0696], ["N", 0.6667, 0.8333, 0.0696], ["N", 0.5, 0.0, 0.0696], ["N", 0.6667, 0.3333, 0.0696], ["N", 0.8333, 0.6667, 0.0696], ["N", 0.8333, 0.1667, 0.0696], ["Ga", 0.0, 0.5, 0.1117], ["Ga", 0.1667, 0.8333, 0.1117], ["Ga", 0.0, 0.0, 0.1117], ["Ga", 0.1667, 0.3333, 0.1117], ["Ga", 0.3333, 0.6667, 0.1117], ["Ga", 0.3333, 0.1667, 0.1117], ["Ga", 0.5, 0.5, 0.1117], ["Ga", 0.6667, 0.8333, 0.1117], ["Ga", 0.5, 0.0, 0.1117], ["Ga", 0.6667, 0.3333, 0.1117], ["Ga", 0.8333, 0.6667, 0.1117], ["Ga", 0.8333, 0.1667, 0.1117], ["N", 0.1667, 0.6667, 0.1255], ["N", 0.3333, 1.0, 0.1255], ["N", 0.1667, 0.1667, 0.1255], ["N", 0.3333, 0.5, 0.1255], ["N", 0.5, 0.8333, 0.1255], ["N", 0.5, 0.3333, 0.1255], ["N", 0.6667, 0.6667, 0.1255], ["N", 0.8333, 1.0, 0.1255], ["N", 0.6667, 0.1667, 0.1255], ["N", 0.8333, 0.5, 0.1255], ["N", 0.0, 0.8333, 0.1255], ["N", 1.0, 0.3333, 0.1255], ["Ga", 0.1667, 0.6667, 0.1676], ["Ga", 0.3333, 1.0, 0.1676], ["Ga", 0.1667, 0.1667, 0.1676], ["Ga", 0.3333, 0.5, 0.1676], ["Ga", 0.5, 0.8333, 0.1676], ["Ga", 0.5, 0.3333, 0.1676], ["Ga", 0.6667, 0.6667, 0.1676], ["Ga", 0.8333, 1.0, 0.1676], ["Ga", 0.6667, 0.1667, 0.1676], ["Ga", 0.8333, 0.5, 0.1676], ["Ga", 0.0, 0.8333, 0.1676], ["Ga", 1.0, 0.3333, 0.1676], ["N", 0.0, 0.5, 0.1814], ["N", 0.1667, 0.8333, 0.1814], ["N", 0.0, 0.0, 0.1814], ["N", 0.1667, 0.3333, 0.1814], ["N", 0.3333, 0.6667, 0.1814], ["N", 0.3333, 0.1667, 0.1814], ["N", 0.5, 0.5, 0.1814], ["N", 0.6667, 0.8333, 0.1814], ["N", 0.5, 0.0, 0.1814], ["N", 0.6667, 0.3333, 0.1814], ["N", 0.8333, 0.6667, 0.1814], ["N", 0.8333, 0.1667, 0.1814], ["Ga", 0.0, 0.5, 0.2235], ["Ga", 0.1667, 0.8333, 0.2235], ["Ga", 0.0, 0.0, 0.2235], ["Ga", 0.1667, 0.3333, 0.2235], ["Ga", 0.3333, 0.6667, 0.2235], ["Ga", 0.3333, 0.1667, 0.2235], ["Ga", 0.5, 0.5, 0.2235], ["Ga", 0.6667, 0.8333, 0.2235], ["Ga", 0.5, 0.0, 0.2235], ["Ga", 0.6667, 0.3333, 0.2235], ["Ga", 0.8333, 0.6667, 0.2235], ["Ga", 0.8333, 0.1667, 0.2235], ["N", 0.1667, 0.6667, 0.2373], ["N", 0.3333, 1.0, 0.2373], ["N", 0.1667, 0.1667, 0.2373], ["N", 0.3333, 0.5, 0.2373], ["N", 0.5, 0.8333, 0.2373], ["N", 0.5, 0.3333, 0.2373], ["N", 0.6667, 0.6667, 0.2373], ["N", 0.8333, 1.0, 0.2373], ["N", 0.6667, 0.1667, 0.2373], ["N", 0.8333, 0.5, 0.2373], ["N", 0.0, 0.8333, 0.2373], ["N", 1.0, 0.3333, 0.2373], ["H", 0.3333, 1.0, 0.2592], ["H", 0.1667, 0.1667, 0.2592], ["H", 0.3333, 0.5, 0.2592], ["H", 0.5, 0.8333, 0.2592], ["H", 0.6667, 0.6667, 0.2592], ["H", 0.6667, 0.1667, 0.2592], ["H", 0.8333, 0.5, 0.2592], ["H", 0.0, 0.8333, 0.2592], ["H", 1.0, 0.3333, 0.2592], ["O", 0.0159, 0.5069, 0.9585], ["O", 0.8833, 0.7283, 0.7354], ["Zr", 0.6437, 0.4842, 0.8934], ["O", 0.5703, 0.3828, 0.8147], ["N", 0.5503, 0.8552, 0.8555], ["Zr", 0.464, 0.9915, 0.7098], ["Si", 0.0332, 0.3772, 0.7256], ["O", 0.5656, 0.6295, 0.9166], ["O", 0.0458, 0.8353, 0.691], ["O", 0.0229, 0.5168, 0.728], ["Zr", 0.3444, 0.8532, 0.9319], ["N", 0.7052, 0.4479, 0.7118], ["O", 0.4691, 0.0677, 0.8383], ["O", 0.3515, 0.191, 0.9618], ["Zr", 0.8562, 0.991, 0.6652], ["Zr", 0.1701, 0.4895, 0.9355], ["Si", 0.5542, 0.2515, 0.8372], ["Si", 0.4944, 0.2766, 0.6589], ["O", 0.7967, 0.1606, 0.9621], ["O", 0.1726, 0.8254, 0.6425], ["N", 0.4669, 0.3863, 0.68], ["O", 0.7969, 0.4434, 0.912], ["N", 0.8264, 0.4697, 0.7821], ["O", 0.769, 0.1298, 0.8596], ["O", 0.33, 0.817, 0.6869], ["O", 0.3242, 0.6098, 0.8444], ["Si", 0.977, 0.875, 0.7186], ["N", 0.0093, 0.9668, 0.6451], ["Zr", 0.6969, 0.9764, 0.8893], ["O", 0.2651, 0.195, 0.7257], ["O", 0.1406, 0.1956, 0.7741], ["N", 0.4694, 0.4851, 0.7303], ["Zr", 0.5221, 0.7178, 0.7137], ["O", 0.3264, 0.8871, 0.7409], ["Si", 0.2021, 0.1117, 0.7557], ["O", 0.8983, 0.685, 0.6429], ["O", 0.6906, 0.1441, 0.9127], ["O", 0.4511, 0.952, 0.6404], ["O", 0.3079, 0.6725, 0.6398], ["O", 0.6455, 0.5734, 0.7777], ["O", 0.355, 0.1709, 0.6422], ["Si", 0.9431, 0.3273, 0.665], ["O", 0.3554, 0.5714, 0.6869], ["Zr", 0.9595, 0.6099, 0.9295], ["Si", 0.3474, 0.5503, 0.6519], ["Si", 0.6621, 0.1579, 0.9482], ["N", 0.6454, 0.3392, 0.8668], ["O", 0.5525, 0.027, 0.7793], ["N", 0.3616, 0.6698, 0.9553], ["O", 0.9014, 0.9574, 0.7067], ["Zr", 0.0149, 0.6882, 0.8341], ["O", 0.283, 0.5245, 0.8968], ["O", 0.5335, 0.47, 0.9637], ["Zr", 0.8051, 0.3132, 0.8811], ["Zr", 0.329, 0.9222, 0.7806], ["O", 0.6566, 0.6688, 0.6968], ["O", 0.38, 0.2165, 0.846], ["O", 0.1848, 0.4054, 0.7404], ["Si", 0.4981, 0.3188, 0.9505], ["O", 0.414, 0.829, 0.8081], ["O", 0.4949, 0.337, 0.9158], ["O", 0.5193, 0.7056, 0.7574], ["O", 0.1694, 0.3553, 0.9606], ["Si", 0.5292, 0.7262, 0.9401], ["Zr", 0.1348, 0.4494, 0.8629], ["Si", 0.3826, 0.7782, 0.8405], ["Zr", 0.2908, 0.0029, 0.8646], ["O", 0.999, 0.4648, 0.6454], ["N", 0.5148, 0.8294, 0.9128], ["N", 0.6337, 0.288, 0.9595], ["O", 0.1904, 0.3209, 0.8465], ["O", 0.6585, 0.8101, 0.961], ["N", 0.8889, 0.177, 0.6468], ["O", 0.5137, 0.0073, 0.9586], ["Zr", 0.7156, 0.0821, 0.7499], ["O", 0.6378, 0.3579, 0.6411], ["O", 0.088, 0.3946, 0.7927], ["O", 0.0613, 0.8818, 0.8605], ["O", 0.5347, 0.1868, 0.683], ["O", 0.5236, 0.5261, 0.8609], ["O", 0.3049, 0.0896, 0.7774], ["Si", 0.0397, 0.8797, 0.9506], ["O", 0.9106, 0.2488, 0.7427], ["O", 0.0262, 0.0043, 0.9636], ["O", 0.3552, 0.9931, 0.9013], ["N", 0.6071, 0.9312, 0.7169], ["Si", 0.9442, 0.8449, 0.8875], ["N", 0.9745, 0.4726, 0.8427], ["Zr", 0.3806, 0.393, 0.831], ["O", 0.8597, 0.6746, 0.889], ["Si", 0.3162, 0.8193, 0.6531], ["O", 0.2593, 0.804, 0.8542], ["O", 0.0595, 0.341, 0.6923], ["O", 0.1853, 0.8717, 0.9599], ["Si", 0.5898, 0.5013, 0.7038], ["O", 0.1341, 0.7817, 0.8021], ["Si", 0.0241, 0.8278, 0.656], ["Zr", 0.4706, 0.6587, 0.8815], ["O", 0.8416, 0.9109, 0.8867], ["O", 0.8078, 0.1263, 0.7957], ["O", 0.164, 0.6859, 0.9166], ["Si", 0.1936, 0.3623, 0.775], ["O", 0.8179, 0.6301, 0.8234], ["N", 0.6285, 0.1793, 0.7315], ["O", 0.2245, 0.3934, 0.6442], ["O", 0.8182, 0.3089, 0.6871], ["Si", 0.717, 0.5132, 0.7997], ["Zr", 0.8699, 0.5496, 0.7402], ["Si", 0.6789, 0.2867, 0.7032], ["O", 0.6856, 0.2418, 0.8199], ["Si", 0.4969, 0.5509, 0.7647], ["O", 0.0508, 0.8929, 0.9152], ["Zr", 0.8919, 0.346, 0.8034], ["Zr", 0.6301, 0.0309, 0.8194], ["N", 0.9061, 0.7121, 0.958], ["Zr", 0.297, 0.3595, 0.7031], ["O", 0.6902, 0.8649, 0.6444], ["O", 0.0128, 0.3839, 0.8986], ["O", 0.0842, 0.9596, 0.7448], ["O", 0.4913, 0.5868, 0.6368], ["N", 0.3619, 0.4499, 0.7881]]}, "structure_after_r2scan": {"lattice_angstrom": [[9.567, 5.524, 0.0], [-9.567, 5.524, 0.0], [0.0, 0.0, 46.483]], "sites_fractional": [["Ga", 0.9969, 0.4938, 0.6058], ["Ga", 0.1662, 0.8342, 0.6002], ["Ga", 0.0014, 0.9972, 0.6051], ["Ga", 0.1686, 0.3359, 0.6042], ["Ga", 0.3325, 0.6678, 0.5978], ["Ga", 0.3329, 0.1681, 0.6026], ["Ga", 0.5005, 0.5077, 0.6024], ["Ga", 0.6674, 0.8322, 0.6051], ["Ga", 0.4974, 0.9972, 0.6034], ["Ga", 0.6622, 0.337, 0.6037], ["Ga", 0.8387, 0.6664, 0.6052], ["Ga", 0.8385, 0.1665, 0.6066], ["N", 0.1607, 0.6638, 0.5894], ["N", 0.3333, 0.0009, 0.5889], ["N", 0.1651, 0.1674, 0.5908], ["N", 0.3304, 0.5, 0.5875], ["N", 0.5029, 0.834, 0.5891], ["N", 0.4966, 0.3378, 0.5888], ["N", 0.674, 0.6694, 0.5905], ["N", 0.8353, 0.0004, 0.5906], ["N", 0.6669, 0.1672, 0.5925], ["N", 0.8341, 0.4984, 0.5907], ["N", 0.0011, 0.8332, 0.5889], ["N", 0.0013, 0.3326, 0.5902], ["Ga", 0.164, 0.6652, 0.5472], ["Ga", 0.3338, 0.0007, 0.5472], ["Ga", 0.1657, 0.1667, 0.5484], ["Ga", 0.3326, 0.4985, 0.5465], ["Ga", 0.5022, 0.8346, 0.5473], ["Ga", 0.4996, 0.3342, 0.5475], ["Ga", 0.6685, 0.6677, 0.5483], ["Ga", 0.834, 0.0007, 0.5487], ["Ga", 0.6677, 0.1671, 0.549], ["Ga", 0.8338, 0.5003, 0.5485], ["Ga", 0.9991, 0.8335, 0.5474], ["Ga", 0.0001, 0.333, 0.5484], ["N", 0.0, 0.5, 0.534], ["N", 0.1667, 0.8333, 0.534], ["N", 0.0, 0.0, 0.534], ["N", 0.1667, 0.3333, 0.534], ["N", 0.3333, 0.6667, 0.534], ["N", 0.3333, 0.1667, 0.534], ["N", 0.5, 0.5, 0.534], ["N", 0.6667, 0.8333, 0.534], ["N", 0.5, 0.0, 0.534], ["N", 0.6667, 0.3333, 0.534], ["N", 0.8333, 0.6667, 0.534], ["N", 0.8333, 0.1667, 0.534], ["Ga", 0.0, 0.5, 0.4919], ["Ga", 0.1667, 0.8333, 0.4919], ["Ga", 0.0, 0.0, 0.4919], ["Ga", 0.1667, 0.3333, 0.4919], ["Ga", 0.3333, 0.6667, 0.4919], ["Ga", 0.3333, 0.1667, 0.4919], ["Ga", 0.5, 0.5, 0.4919], ["Ga", 0.6667, 0.8333, 0.4919], ["Ga", 0.5, 0.0, 0.4919], ["Ga", 0.6667, 0.3333, 0.4919], ["Ga", 0.8333, 0.6667, 0.4919], ["Ga", 0.8333, 0.1667, 0.4919], ["N", 0.1667, 0.6667, 0.4781], ["N", 0.3333, 1.0, 0.4781], ["N", 0.1667, 0.1667, 0.4781], ["N", 0.3333, 0.5, 0.4781], ["N", 0.5, 0.8333, 0.4781], ["N", 0.5, 0.3333, 0.4781], ["N", 0.6667, 0.6667, 0.4781], ["N", 0.8333, 1.0, 0.4781], ["N", 0.6667, 0.1667, 0.4781], ["N", 0.8333, 0.5, 0.4781], ["N", 0.0, 0.8333, 0.4781], ["N", 1.0, 0.3333, 0.4781], ["Ga", 0.1667, 0.6667, 0.436], ["Ga", 0.3333, 1.0, 0.436], ["Ga", 0.1667, 0.1667, 0.436], ["Ga", 0.3333, 0.5, 0.436], ["Ga", 0.5, 0.8333, 0.436], ["Ga", 0.5, 0.3333, 0.436], ["Ga", 0.6667, 0.6667, 0.436], ["Ga", 0.8333, 1.0, 0.436], ["Ga", 0.6667, 0.1667, 0.436], ["Ga", 0.8333, 0.5, 0.436], ["Ga", 0.0, 0.8333, 0.436], ["Ga", 1.0, 0.3333, 0.436], ["N", 0.0, 0.5, 0.4222], ["N", 0.1667, 0.8333, 0.4222], ["N", 0.0, 0.0, 0.4222], ["N", 0.1667, 0.3333, 0.4222], ["N", 0.3333, 0.6667, 0.4222], ["N", 0.3333, 0.1667, 0.4222], ["N", 0.5, 0.5, 0.4222], ["N", 0.6667, 0.8333, 0.4222], ["N", 0.5, 0.0, 0.4222], ["N", 0.6667, 0.3333, 0.4222], ["N", 0.8333, 0.6667, 0.4222], ["N", 0.8333, 0.1667, 0.4222], ["Ga", 0.0, 0.5, 0.3801], ["Ga", 0.1667, 0.8333, 0.3801], ["Ga", 0.0, 0.0, 0.3801], ["Ga", 0.1667, 0.3333, 0.3801], ["Ga", 0.3333, 0.6667, 0.3801], ["Ga", 0.3333, 0.1667, 0.3801], ["Ga", 0.5, 0.5, 0.3801], ["Ga", 0.6667, 0.8333, 0.3801], ["Ga", 0.5, 0.0, 0.3801], ["Ga", 0.6667, 0.3333, 0.3801], ["Ga", 0.8333, 0.6667, 0.3801], ["Ga", 0.8333, 0.1667, 0.3801], ["N", 0.1667, 0.6667, 0.3663], ["N", 0.3333, 1.0, 0.3663], ["N", 0.1667, 0.1667, 0.3663], ["N", 0.3333, 0.5, 0.3663], ["N", 0.5, 0.8333, 0.3663], ["N", 0.5, 0.3333, 0.3663], ["N", 0.6667, 0.6667, 0.3663], ["N", 0.8333, 1.0, 0.3663], ["N", 0.6667, 0.1667, 0.3663], ["N", 0.8333, 0.5, 0.3663], ["N", 0.0, 0.8333, 0.3663], ["N", 1.0, 0.3333, 0.3663], ["H", 0.3333, 1.0, 0.3444], ["H", 0.1667, 0.1667, 0.3444], ["H", 0.3333, 0.5, 0.3444], ["H", 0.5, 0.8333, 0.3444], ["H", 0.6667, 0.6667, 0.3444], ["H", 0.6667, 0.1667, 0.3444], ["H", 0.8333, 0.5, 0.3444], ["H", 0.0, 0.8333, 0.3444], ["H", 1.0, 0.3333, 0.3444], ["Ga", 0.9975, 0.4971, 0.9997], ["Ga", 0.1679, 0.8361, 0.0013], ["Ga", 0.0012, 0.0031, 0.0023], ["Ga", 0.1683, 0.3329, 0.9996], ["Ga", 0.3374, 0.6644, 0.9974], ["Ga", 0.3325, 0.1676, 0.0011], ["Ga", 0.5051, 0.4964, 0.0014], ["Ga", 0.6663, 0.8304, 0.9998], ["Ga", 0.5003, 0.9998, 0.0011], ["Ga", 0.6625, 0.3274, 0.9998], ["Ga", 0.838, 0.6701, 0.9976], ["Ga", 0.8297, 0.1649, 0.0002], ["N", 0.1687, 0.6662, 0.0119], ["N", 0.3344, 1.0, 0.014], ["N", 0.1673, 0.1693, 0.0147], ["N", 0.3368, 0.5004, 0.0132], ["N", 0.499, 0.8319, 0.0133], ["N", 0.5007, 0.3297, 0.016], ["N", 0.672, 0.6672, 0.0135], ["N", 0.8312, 0.9988, 0.0135], ["N", 0.6647, 0.1639, 0.0152], ["N", 0.8318, 0.4991, 0.0122], ["N", 0.0021, 0.8341, 0.0148], ["N", 0.999, 0.3319, 0.0133], ["Ga", 0.1674, 0.6665, 0.0551], ["Ga", 0.3339, 0.0005, 0.0561], ["Ga", 0.1672, 0.1678, 0.0562], ["Ga", 0.3339, 0.5003, 0.0553], ["Ga", 0.4996, 0.8328, 0.0555], ["Ga", 0.5005, 0.3329, 0.0566], ["Ga", 0.6681, 0.6668, 0.0554], ["Ga", 0.8324, 0.9998, 0.0557], ["Ga", 0.6663, 0.1667, 0.0563], ["Ga", 0.8325, 0.5001, 0.055], ["Ga", 0.9997, 0.8327, 0.0562], ["Ga", 0.9998, 0.333, 0.0555], ["N", 0.0, 0.5, 0.0696], ["N", 0.1667, 0.8333, 0.0696], ["N", 0.0, 0.0, 0.0696], ["N", 0.1667, 0.3333, 0.0696], ["N", 0.3333, 0.6667, 0.0696], ["N", 0.3333, 0.1667, 0.0696], ["N", 0.5, 0.5, 0.0696], ["N", 0.6667, 0.8333, 0.0696], ["N", 0.5, 0.0, 0.0696], ["N", 0.6667, 0.3333, 0.0696], ["N", 0.8333, 0.6667, 0.0696], ["N", 0.8333, 0.1667, 0.0696], ["Ga", 0.0, 0.5, 0.1117], ["Ga", 0.1667, 0.8333, 0.1117], ["Ga", 0.0, 0.0, 0.1117], ["Ga", 0.1667, 0.3333, 0.1117], ["Ga", 0.3333, 0.6667, 0.1117], ["Ga", 0.3333, 0.1667, 0.1117], ["Ga", 0.5, 0.5, 0.1117], ["Ga", 0.6667, 0.8333, 0.1117], ["Ga", 0.5, 0.0, 0.1117], ["Ga", 0.6667, 0.3333, 0.1117], ["Ga", 0.8333, 0.6667, 0.1117], ["Ga", 0.8333, 0.1667, 0.1117], ["N", 0.1667, 0.6667, 0.1255], ["N", 0.3333, 1.0, 0.1255], ["N", 0.1667, 0.1667, 0.1255], ["N", 0.3333, 0.5, 0.1255], ["N", 0.5, 0.8333, 0.1255], ["N", 0.5, 0.3333, 0.1255], ["N", 0.6667, 0.6667, 0.1255], ["N", 0.8333, 1.0, 0.1255], ["N", 0.6667, 0.1667, 0.1255], ["N", 0.8333, 0.5, 0.1255], ["N", 0.0, 0.8333, 0.1255], ["N", 1.0, 0.3333, 0.1255], ["Ga", 0.1667, 0.6667, 0.1676], ["Ga", 0.3333, 1.0, 0.1676], ["Ga", 0.1667, 0.1667, 0.1676], ["Ga", 0.3333, 0.5, 0.1676], ["Ga", 0.5, 0.8333, 0.1676], ["Ga", 0.5, 0.3333, 0.1676], ["Ga", 0.6667, 0.6667, 0.1676], ["Ga", 0.8333, 1.0, 0.1676], ["Ga", 0.6667, 0.1667, 0.1676], ["Ga", 0.8333, 0.5, 0.1676], ["Ga", 0.0, 0.8333, 0.1676], ["Ga", 1.0, 0.3333, 0.1676], ["N", 0.0, 0.5, 0.1814], ["N", 0.1667, 0.8333, 0.1814], ["N", 0.0, 0.0, 0.1814], ["N", 0.1667, 0.3333, 0.1814], ["N", 0.3333, 0.6667, 0.1814], ["N", 0.3333, 0.1667, 0.1814], ["N", 0.5, 0.5, 0.1814], ["N", 0.6667, 0.8333, 0.1814], ["N", 0.5, 0.0, 0.1814], ["N", 0.6667, 0.3333, 0.1814], ["N", 0.8333, 0.6667, 0.1814], ["N", 0.8333, 0.1667, 0.1814], ["Ga", 0.0, 0.5, 0.2235], ["Ga", 0.1667, 0.8333, 0.2235], ["Ga", 0.0, 0.0, 0.2235], ["Ga", 0.1667, 0.3333, 0.2235], ["Ga", 0.3333, 0.6667, 0.2235], ["Ga", 0.3333, 0.1667, 0.2235], ["Ga", 0.5, 0.5, 0.2235], ["Ga", 0.6667, 0.8333, 0.2235], ["Ga", 0.5, 0.0, 0.2235], ["Ga", 0.6667, 0.3333, 0.2235], ["Ga", 0.8333, 0.6667, 0.2235], ["Ga", 0.8333, 0.1667, 0.2235], ["N", 0.1667, 0.6667, 0.2373], ["N", 0.3333, 1.0, 0.2373], ["N", 0.1667, 0.1667, 0.2373], ["N", 0.3333, 0.5, 0.2373], ["N", 0.5, 0.8333, 0.2373], ["N", 0.5, 0.3333, 0.2373], ["N", 0.6667, 0.6667, 0.2373], ["N", 0.8333, 1.0, 0.2373], ["N", 0.6667, 0.1667, 0.2373], ["N", 0.8333, 0.5, 0.2373], ["N", 0.0, 0.8333, 0.2373], ["N", 1.0, 0.3333, 0.2373], ["H", 0.3333, 1.0, 0.2592], ["H", 0.1667, 0.1667, 0.2592], ["H", 0.3333, 0.5, 0.2592], ["H", 0.5, 0.8333, 0.2592], ["H", 0.6667, 0.6667, 0.2592], ["H", 0.6667, 0.1667, 0.2592], ["H", 0.8333, 0.5, 0.2592], ["H", 0.0, 0.8333, 0.2592], ["H", 1.0, 0.3333, 0.2592], ["O", 0.0027, 0.5005, 0.9587], ["O", 0.8618, 0.7235, 0.7353], ["Zr", 0.6234, 0.4811, 0.8935], ["O", 0.5463, 0.3762, 0.8146], ["N", 0.5258, 0.8524, 0.8552], ["Zr", 0.4554, 0.9929, 0.7084], ["Si", 0.0175, 0.3709, 0.7255], ["O", 0.5439, 0.6219, 0.916], ["O", 0.0346, 0.8311, 0.692], ["O", 0.0055, 0.5092, 0.7291], ["Zr", 0.3303, 0.8509, 0.9316], ["N", 0.6909, 0.4453, 0.7125], ["O", 0.445, 0.063, 0.8374], ["O", 0.3429, 0.1897, 0.9623], ["Zr", 0.8481, 0.9885, 0.665], ["Zr", 0.1564, 0.4845, 0.9355], ["Si", 0.5312, 0.2459, 0.8373], ["Si", 0.4855, 0.2783, 0.6589], ["O", 0.7856, 0.155, 0.962], ["O", 0.1674, 0.8215, 0.6441], ["N", 0.4519, 0.3799, 0.681], ["O", 0.7757, 0.4379, 0.9116], ["N", 0.8023, 0.4642, 0.7822], ["O", 0.7472, 0.1263, 0.8591], ["O", 0.3289, 0.8025, 0.6876], ["O", 0.3011, 0.6068, 0.8444], ["Si", 0.9619, 0.8703, 0.719], ["N", 0.0042, 0.9653, 0.6455], ["Zr", 0.6789, 0.9732, 0.8886], ["O", 0.2437, 0.1859, 0.7268], ["O", 0.1159, 0.1871, 0.7748], ["N", 0.4504, 0.4768, 0.7309], ["Zr", 0.4977, 0.7118, 0.7142], ["O", 0.3114, 0.8979, 0.7388], ["Si", 0.1804, 0.1044, 0.757], ["O", 0.8929, 0.6836, 0.6434], ["O", 0.6749, 0.1383, 0.9127], ["O", 0.4427, 0.9455, 0.6412], ["O", 0.3019, 0.6661, 0.6397], ["O", 0.6223, 0.5721, 0.7788], ["O", 0.3489, 0.17, 0.6417], ["Si", 0.934, 0.326, 0.6648], ["O", 0.3381, 0.5589, 0.6868], ["Zr", 0.9423, 0.5998, 0.9293], ["Si", 0.3375, 0.5405, 0.652], ["Si", 0.6507, 0.1523, 0.9482], ["N", 0.6241, 0.335, 0.8666], ["O", 0.5313, 0.0226, 0.7786], ["N", 0.3476, 0.6674, 0.9551], ["O", 0.8913, 0.956, 0.7065], ["Zr", 0.9941, 0.6832, 0.8327], ["O", 0.2633, 0.5192, 0.8965], ["O", 0.5282, 0.4684, 0.9637], ["Zr", 0.7839, 0.3091, 0.8808], ["Zr", 0.3079, 0.9168, 0.7793], ["O", 0.6352, 0.6644, 0.6978], ["O", 0.3577, 0.2109, 0.847], ["O", 0.168, 0.3986, 0.7405], ["Si", 0.4895, 0.3158, 0.9507], ["O", 0.3927, 0.8248, 0.8073], ["O", 0.4799, 0.3319, 0.9162], ["O", 0.4885, 0.6953, 0.7576], ["O", 0.1619, 0.3534, 0.9605], ["Si", 0.5145, 0.7222, 0.9397], ["Zr", 0.1135, 0.4444, 0.8631], ["Si", 0.36, 0.7744, 0.8397], ["Zr", 0.2676, 0.9973, 0.8643], ["O", 0.9925, 0.463, 0.645], ["N", 0.5011, 0.8251, 0.9125], ["N", 0.6252, 0.2848, 0.9595], ["O", 0.1679, 0.3161, 0.8463], ["O", 0.6435, 0.8019, 0.9609], ["N", 0.8784, 0.1742, 0.647], ["O", 0.5023, 0.003, 0.9587], ["Zr", 0.6999, 0.0772, 0.7502], ["O", 0.6284, 0.3649, 0.641], ["O", 0.0626, 0.3879, 0.7917], ["O", 0.0371, 0.8726, 0.8598], ["O", 0.5289, 0.1871, 0.6818], ["O", 0.5017, 0.5216, 0.8609], ["O", 0.283, 0.084, 0.7791], ["Si", 0.0306, 0.8772, 0.95], ["O", 0.8954, 0.2368, 0.7411], ["O", 0.0156, 0.0005, 0.9633], ["O", 0.3404, 0.9844, 0.9001], ["N", 0.5915, 0.9256, 0.7178], ["Si", 0.9244, 0.8389, 0.8875], ["N", 0.9516, 0.4668, 0.8429], ["Zr", 0.3585, 0.3865, 0.8315], ["O", 0.8386, 0.6699, 0.8901], ["Si", 0.3097, 0.8104, 0.654], ["O", 0.235, 0.8005, 0.8525], ["O", 0.048, 0.3397, 0.6922], ["O", 0.1781, 0.8738, 0.9596], ["Si", 0.5729, 0.4974, 0.7048], ["O", 0.1098, 0.769, 0.7998], ["Si", 0.0177, 0.8254, 0.6568], ["Zr", 0.4507, 0.6563, 0.881], ["O", 0.8233, 0.9068, 0.8861], ["O", 0.785, 0.1228, 0.7955], ["O", 0.1477, 0.6831, 0.9166], ["Si", 0.1705, 0.3544, 0.7754], ["O", 0.7946, 0.6242, 0.8238], ["N", 0.6166, 0.1753, 0.7305], ["O", 0.2132, 0.3857, 0.6434], ["O", 0.8097, 0.3131, 0.6864], ["Si", 0.6934, 0.5084, 0.8], ["Zr", 0.8554, 0.5481, 0.7407], ["Si", 0.6696, 0.287, 0.7028], ["O", 0.6629, 0.2374, 0.8198], ["Si", 0.4723, 0.5432, 0.7651], ["O", 0.0361, 0.8926, 0.9144], ["Zr", 0.8682, 0.3408, 0.8037], ["Zr", 0.6048, 0.0252, 0.819], ["N", 0.8996, 0.7091, 0.9579], ["Zr", 0.2791, 0.3492, 0.7036], ["O", 0.6842, 0.8616, 0.6439], ["O", 0.9921, 0.3821, 0.8989], ["O", 0.0642, 0.9509, 0.7462], ["O", 0.4822, 0.5764, 0.6375], ["N", 0.3379, 0.4412, 0.7884]]}, "definitions": "The barrier for holes is the channel's valence edge less the insulator's, and that for electrons is the insulator's conduction edge less the channel's. By our own rule, the glass's valence edge passes over one filled level for every 20 anions, which in oxides usually puts it 0.2 to 0.7 eV under the highest, and with nitrogen can put it further. Its conduction edge passes over up to as many empty levels that are spread over fewer than ten atoms.", "run_times": ["r²SCAN and HSE06 on the channel's crystal (4 atoms): 11 s on 16 vCPUs (Intel Xeon).", "melt, quench and vibrations of the glass with PET-MAD, 6 runs (107 atoms): 1,983 to 2,077 s each on 4 vCPUs (AMD EPYC).", "r²SCAN relaxation of the glass in the DFT code, 6 runs (107 atoms): 164 to 730 s each on 16 vCPUs (AMD EPYC, Intel Xeon).", "levels of the glass in the DFT code, once with HSE06 and twice with dielectric-dependent PBE0, 6 runs (107 atoms): 337 to 569 s each on 16 vCPUs (Intel Xeon).", "melt and quench of the insulator on the channel with PET-MAD, 10 runs (289 atoms): 852 to 2,166 s each on 16 vCPUs (AMD EPYC, Intel Xeon).", "r²SCAN relaxation of the stack in the DFT code, 10 runs (379 atoms): 428 to 929 s each on 16 vCPUs (Intel Xeon)."]}